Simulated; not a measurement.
{"formula": "Gd3BiSn4O14", "space_group": "R-3m", "property": "electric field gradients and quadrupole couplings", "method": {"name": "r²SCAN", "program": "dft", "known_error": "In our tests on 74 crystals, none a known magnet or with a U, 83 quadrupole couplings lay typically 10% from the measured ones, but small ones can be far off, and in four salts with nearly degenerate d orbitals Fe's Mössbauer splittings were mostly 1.6 to 3 times too large."}, "notes": ["The gradients are for atoms at rest. Vzz is the tensor's principal value of largest size. A coupling is the size of eQVzz/h, for the isotope's tabulated quadrupole moment Q (Stone, IAEA, INDC(NDS)-0833, 2021, and for Bi arXiv:2503.19488). A site's number counts its element's sites in the structure's order. The gradients are calculated with harder PAW data than usual, which can change the gradients at elements other than Bi by about a tenth.", "Spin–orbit coupling is left out, which can move the gradients at and beside Gd, Bi and Sn. In our tests it moved some heavy elements' by next to nothing, and Bi's in Bi₂Se₃ by over half.", "The gradient at Gd is less sure than the known error says: in our tests on three metals, Gd's was 0.4 to 1.6 times the measured one.", "The gradients are those of the magnetic state, whose order, uneven filling of the orbitals or slight distortion can give a site a gradient or an asymmetry that the structure's symmetry forbids. Where it makes a site's atoms differ, the largest is given. An NQR line leaves out the hyperfine field of that order, which would split it.", "The remaining notes are on the crystal's structure and ground state.", "r²SCAN can choose the wrong magnetic order, or give one to a crystal that really has none."], "caution": "The crystal's structure or ground state is in some doubt; see the notes after the results.", "structure": {"cell": {"a": 7.447, "c": 18.151}, "sites": [["Gd", "9d", 0.5, 0, 0.5], ["Bi", "3a", 0, 0, 0], ["Sn", "3b", 0, 0, 0.5], ["Sn", "9e", 0.5, 0, 0], ["O", "6c", 0, 0, 0.1278], ["O", "18h", 0.1382, 0.8618, 0.6959], ["O", "18h", 0.1398, 0.8602, 0.445]], "relaxed_in": "r²SCAN", "starting_structure": "a guess, made by putting other elements into another crystal's structure, and relaxing or resizing it with learned potentials"}, "values": {"sites": {"Gd": {"Vzz_1e21_V_per_m2": -19.5, "asymmetry": 0.09, "isotope": "155Gd", "quadrupole_coupling_size_MHz": 599, "highest_NQR_line_MHz": 300}, "Bi": {"Vzz_1e21_V_per_m2": -20.8, "asymmetry": 0.0, "Vzz_axis": "along c (towards a neighbouring O)", "isotope": "209Bi", "quadrupole_coupling_size_MHz": 212, "highest_NQR_line_MHz": 35.3}, "Sn1": {"Vzz_1e21_V_per_m2": 9.09, "asymmetry": 0.0}, "Sn2": {"Vzz_1e21_V_per_m2": 8.76, "asymmetry": 0.24}, "O1": {"Vzz_1e21_V_per_m2": 2.95, "asymmetry": 0.0, "isotope": "17O", "quadrupole_coupling_size_MHz": 1.82, "highest_NQR_line_MHz": 0.547}, "O2": {"Vzz_1e21_V_per_m2": -5.1, "asymmetry": 0.4, "isotope": "17O", "quadrupole_coupling_size_MHz": 3.16, "highest_NQR_line_MHz": 0.921}, "O3": {"Vzz_1e21_V_per_m2": -5.28, "asymmetry": 0.51, "isotope": "17O", "quadrupole_coupling_size_MHz": 3.27, "highest_NQR_line_MHz": 0.937}}}, "ground_state": {"method": "r²SCAN", "program": "dft", "energy_above_hull_meV_per_atom": 4, "magnetic_order": "ferrimagnetic", "kind_of_order_is_decided_in_this_method": false}, "notes_on_the_results": {"notes": ["By Löwdin's projections, Bi's p orbital along the axis of Vzz holds 0.51 electrons, and the two across it 0.50 each on average. These counts move charge from anions to cations, so they compare only between sites with like neighbours, and to about 0.03 electron. In our tests an imbalance of under 0.2 electron followed the gradient poorly.", "The remaining notes are on the crystal's structure and ground state.", "The magnetic order is undecided, since the lowest states are too close to rank with confidence.", "The gap depends on the order: in r²SCAN and on the same k-points, another state, with opposed spins and no net moment, has a gap that is 0.05 eV wider.", "Without spin–orbit coupling, a wide gap in r²SCAN of an oxide of Bi is typically within about 10% of the measured edge of absorption."]}, "run_times": {"this_property": ["r²SCAN single point with electric field gradients (22 atoms, 128 k-points, spin-polarised, 800 eV cutoff): 1.7 min on 16 vCPUs (Intel Xeon).", "r²SCAN single point (22 atoms, 128 k-points, spin-polarised): 57 s on 16 vCPUs (Intel Xeon).", "Together these used 42 vCPU-minutes."]}}